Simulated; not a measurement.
{"formula": "Mg2As2O7", "space_group": "C2/m", "property": "shifts of the vibrations at Γ with pressure", "method": {"name": "harmonic modes at Γ, from force constants by perturbation theory in r²SCAN, in cells with 2% less and more volume, with the shape and atoms relaxed", "program": "The DFT code, with our own scripts for the modes and their slopes", "known_error": "In our tests on 14 insulators without moments, half of 62 measured slopes, all under 10 cm⁻¹ per GPa, were met within 0.4, and nine in ten within 1.1."}, "notes": ["A Grüneisen parameter is −d ln ν/d ln V, and a slope is that times the frequency over the bulk modulus, both at zero pressure and 0 K.", "A line whose frequency is imaginary or zero is given no shift.", "In our tests, two codes' Grüneisen parameters differed by up to 0.15 for lines above 170 cm⁻¹, and mostly by up to 0.4 for those from 90 to 150, and none under 90 was compared. For a line near 90 cm⁻¹ that pressure softens fast, they were −5.9 and −4.4.", "Polar modes are taken at their transverse frequencies.", "The cell's angles change too, so the axes' changes needn't add up to the volume's.", "A negative frequency is an imaginary one.", "The remaining notes are on the crystal's structure and ground state.", "The gap in r²SCAN is typically 20 to 30% too narrow, by our tests."], "caution": "Some of these results are doubtful; see the notes after them.", "values": {"highest_mode_slope_cm-1_per_GPa": null, "highest_mode_gruneisen_parameter": null, "least_gruneisen_parameter_of_modes_from_50_cm-1": null, "modes": [{"frequency_cm-1": -83, "symmetry": "Au", "allowed_in": "infrared", "gruneisen_parameter": null, "slope_cm-1_per_GPa": null, "kinetic_energy_and_motion": "O 95%; bends As₂O₇ groups"}, {"frequency_cm-1": -44, "symmetry": "Bu", "allowed_in": "infrared", "gruneisen_parameter": null, "slope_cm-1_per_GPa": null, "kinetic_energy_and_motion": "O 90%; bends As₂O₇ groups"}, {"frequency_cm-1": 148, "symmetry": "Bg", "allowed_in": "Raman", "gruneisen_parameter": null, "slope_cm-1_per_GPa": null, "kinetic_energy_and_motion": "O 54%, As 42%; turns As₂O₇ groups"}, {"frequency_cm-1": 211, "symmetry": "Ag", "allowed_in": "Raman", "gruneisen_parameter": null, "slope_cm-1_per_GPa": null, "kinetic_energy_and_motion": "As 54%, O 34%; turns As₂O₇ groups"}, {"frequency_cm-1": 212, "symmetry": "Bu", "allowed_in": "infrared", "gruneisen_parameter": null, "slope_cm-1_per_GPa": null, "kinetic_energy_and_motion": "Mg 61%, As 24%"}, {"frequency_cm-1": 213, "symmetry": "Bg", "allowed_in": "Raman", "gruneisen_parameter": null, "slope_cm-1_per_GPa": null, "kinetic_energy_and_motion": "Mg 90%; stretches Mg–O"}, {"frequency_cm-1": 219, "symmetry": "Au", "allowed_in": "infrared", "gruneisen_parameter": null, "slope_cm-1_per_GPa": null, "kinetic_energy_and_motion": "O 96%; bends As₂O₇ groups"}, {"frequency_cm-1": 237, "symmetry": "Bg", "allowed_in": "Raman", "gruneisen_parameter": null, "slope_cm-1_per_GPa": null, "kinetic_energy_and_motion": "O 45%, Mg 41%"}, {"frequency_cm-1": 251, "symmetry": "Bu", "allowed_in": "infrared", "gruneisen_parameter": null, "slope_cm-1_per_GPa": null, "kinetic_energy_and_motion": "O 60%, Mg 31%; bends As₂O₇ groups"}, {"frequency_cm-1": 308, "symmetry": "Ag", "allowed_in": "Raman", "gruneisen_parameter": null, "slope_cm-1_per_GPa": null, "kinetic_energy_and_motion": "As 53%, O 30%, Mg 17%; stretches As–O symmetrically"}, {"frequency_cm-1": 316, "symmetry": "Bu", "allowed_in": "infrared", "gruneisen_parameter": null, "slope_cm-1_per_GPa": null, "kinetic_energy_and_motion": "O 81%; bends As₂O₇ groups"}, {"frequency_cm-1": 330, "symmetry": "Bg", "allowed_in": "Raman", "gruneisen_parameter": null, "slope_cm-1_per_GPa": null, "kinetic_energy_and_motion": "O 75%, Mg 16%; bends As₂O₇ groups"}, {"frequency_cm-1": 339, "symmetry": "Ag", "allowed_in": "Raman", "gruneisen_parameter": null, "slope_cm-1_per_GPa": null, "kinetic_energy_and_motion": "O 77%; bends As₂O₇ groups"}, {"frequency_cm-1": 340, "symmetry": "Au", "allowed_in": "infrared", "gruneisen_parameter": null, "slope_cm-1_per_GPa": null, "kinetic_energy_and_motion": "Mg 50%, O 25%, As 25%"}, {"frequency_cm-1": 355, "symmetry": "Ag", "allowed_in": "Raman", "gruneisen_parameter": null, "slope_cm-1_per_GPa": null, "kinetic_energy_and_motion": "O 77%, Mg 20%; bends As₂O₇ groups"}, {"frequency_cm-1": 380, "symmetry": "Bu", "allowed_in": "infrared", "gruneisen_parameter": null, "slope_cm-1_per_GPa": null, "kinetic_energy_and_motion": "Mg 47%, O 34%, As 19%"}, {"frequency_cm-1": 390, "symmetry": "Au", "allowed_in": "infrared", "gruneisen_parameter": null, "slope_cm-1_per_GPa": null, "kinetic_energy_and_motion": "O 74%, Mg 26%; bends As₂O₇ groups"}, {"frequency_cm-1": 397, "symmetry": "Ag", "allowed_in": "Raman", "gruneisen_parameter": null, "slope_cm-1_per_GPa": null, "kinetic_energy_and_motion": "Mg 40%, O 36%, As 24%; stretches Mg–O"}, {"frequency_cm-1": 405, "symmetry": "Bg", "allowed_in": "Raman", "gruneisen_parameter": null, "slope_cm-1_per_GPa": null, "kinetic_energy_and_motion": "O 46%, Mg 45%; stretches Mg–O"}, {"frequency_cm-1": 430, "symmetry": "Bu", "allowed_in": "infrared", "gruneisen_parameter": null, "slope_cm-1_per_GPa": null, "kinetic_energy_and_motion": "O 77%, Mg 16%; bends As₂O₇ groups"}, {"frequency_cm-1": 449, "symmetry": "Bg", "allowed_in": "Raman", "gruneisen_parameter": null, "slope_cm-1_per_GPa": null, "kinetic_energy_and_motion": "O 88%; bends As₂O₇ groups"}, {"frequency_cm-1": 490, "symmetry": "Au", "allowed_in": "infrared", "gruneisen_parameter": null, "slope_cm-1_per_GPa": null, "kinetic_energy_and_motion": "O 93%; bends As₂O₇ groups"}, {"frequency_cm-1": 507, "symmetry": "Ag", "allowed_in": "Raman", "gruneisen_parameter": null, "slope_cm-1_per_GPa": null, "kinetic_energy_and_motion": "O 66%, As 31%; bends As₂O₇ groups"}, {"frequency_cm-1": 815, "symmetry": "Bu", "allowed_in": "infrared", "gruneisen_parameter": null, "slope_cm-1_per_GPa": null, "kinetic_energy_and_motion": "O 96%; stretches As–O"}, {"frequency_cm-1": 843, "symmetry": "Bu", "allowed_in": "infrared", "gruneisen_parameter": null, "slope_cm-1_per_GPa": null, "kinetic_energy_and_motion": "O 78%, As 22%; stretches As–O antisymmetrically"}, {"frequency_cm-1": 847, "symmetry": "Au", "allowed_in": "infrared", "gruneisen_parameter": null, "slope_cm-1_per_GPa": null, "kinetic_energy_and_motion": "O 80%, As 20%; stretches As–O antisymmetrically"}, {"frequency_cm-1": 869, "symmetry": "Ag", "allowed_in": "Raman", "gruneisen_parameter": null, "slope_cm-1_per_GPa": null, "kinetic_energy_and_motion": "O 94%; stretches As–O"}, {"frequency_cm-1": 893, "symmetry": "Ag", "allowed_in": "Raman", "gruneisen_parameter": null, "slope_cm-1_per_GPa": null, "kinetic_energy_and_motion": "O 86%; stretches As–O antisymmetrically"}, {"frequency_cm-1": 902, "symmetry": "Bg", "allowed_in": "Raman", "gruneisen_parameter": null, "slope_cm-1_per_GPa": null, "kinetic_energy_and_motion": "O 81%, As 18%; stretches As–O antisymmetrically"}, {"frequency_cm-1": 1006, "symmetry": "Bu", "allowed_in": "infrared", "gruneisen_parameter": null, "slope_cm-1_per_GPa": null, "kinetic_energy_and_motion": "O 97%; stretches As–O antisymmetrically"}], "bulk_modulus_GPa": 114, "percent_change_of_axes_for_1_percent_of_volume": {"a": 0.43, "b": 0.38, "c": 0.25}}, "structure": {"cell": {"a": 6.564, "b": 8.528, "c": 4.773, "beta": 103.41}, "sites": [["Mg", "4g", 0, 0.3109, 0], ["As", "4i", 0.2344, 0, 0.4014], ["O", "2c", 0, 0, 0.5], ["O", "4i", 0.4025, 0, 0.7255], ["O", "8j", 0.2338, 0.1639, 0.2093]], "relaxed_in": "r²SCAN", "starting_structure": "a measured one from the Crystallography Open Database"}, "ground_state": {"method": "r²SCAN", "program": "dft", "energy_above_hull_meV_per_atom": 0, "magnetic_order": "none"}, "notes_on_the_results": {"notes": ["An imaginary frequency means that in r²SCAN the crystal would distort along that vibration. Moving the atoms along the vibration at 83i cm⁻¹ would lower the space group to C2.", "No shift counts as a value, since the structure is unstable as calculated.", "Its harmonic spectrum, by frozen waves, has a mode of 83i cm⁻¹ at Γ, so the crystal may distort at 0 K, and all of this is for the undistorted structure."]}, "run_times": {"this_property": ["r²SCAN relaxation in a fixed cell, 7 runs (11 atoms, 288 k-points): from 9 s (1 step) to 20 s (5 steps) on 16 vCPUs (AMD EPYC), summing to 94 s.", "r²SCAN DFPT Γ-point phonons with their ground state, 3 runs (11 atoms, 80 k-points): 10 to 19 s each on 16 vCPUs (AMD EPYC), summing to 40 s.", "Together these used 36 vCPU-minutes."]}}